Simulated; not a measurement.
{"formula": "Ca5Pt2", "space_group": "C2/c", "property": "shifts of the vibrations at Γ with pressure", "method": {"name": "harmonic modes at Γ, from force constants by perturbation theory in r²SCAN, in cells with 2% less and more volume, with the shape and atoms relaxed", "program": "The DFT code, with our own scripts for the modes and their slopes", "known_error": "In our only test on a metal, Sb, the slope was nearly twice the measured one, while in 14 insulators without moments, half of 62 measured slopes, all under 10 cm⁻¹ per GPa, were met within 0.4."}, "notes": ["A Grüneisen parameter is −d ln ν/d ln V, and a slope is that times the frequency over the bulk modulus, both at zero pressure and 0 K.", "Under 50 cm⁻¹ neither a Grüneisen parameter nor a slope counts as a value, since a small error in the forces can change them much.", "In our tests, two codes' Grüneisen parameters differed by up to 0.15 for lines above 170 cm⁻¹, and mostly by up to 0.4 for those from 90 to 150, and none under 90 was compared. For a line near 90 cm⁻¹ that pressure softens fast, they were −5.9 and −4.4.", "In our tests on 20 non-magnetic metals in r²SCAN, 1.5 times the k-points along each axis changed the highest line's Grüneisen parameter by 3% or less in 18, and by 10 and 14% in the other two.", "The cell's angles change too, so the axes' changes needn't add up to the volume's.", "The k-points can move a metal's low modes far: in our tests a denser mesh raised one by half in one metal, and made a large imaginary one real in another.", "The values leave out spin–orbit coupling."], "caution": "Some of these results are doubtful; see the notes after them.", "structure": {"cell": {"a": 16.141, "b": 6.672, "c": 7.614, "beta": 97.49}, "sites": [["Ca", "4e", 0, 0.0713, 0.25], ["Ca", "8f", 0.0891, 0.3935, 0.9173], ["Ca", "8f", 0.2169, 0.078, 0.3223], ["Pt", "8f", 0.111, 0.2142, 0.5838]], "relaxed_in": "r²SCAN", "starting_structure": "a calculated one from the Materials Project"}, "values": {"highest_mode_slope_cm-1_per_GPa": 7.5, "highest_mode_gruneisen_parameter": 1.24, "least_gruneisen_parameter_of_modes_from_50_cm-1": 0.2, "modes": [{"frequency_cm-1": 49, "symmetry": "Bg", "allowed_in": "Raman", "gruneisen_parameter": null, "slope_cm-1_per_GPa": null, "kinetic_energy_and_motion": "Pt 90%"}, {"frequency_cm-1": 50, "symmetry": "Au", "allowed_in": "infrared", "gruneisen_parameter": null, "slope_cm-1_per_GPa": null, "kinetic_energy_and_motion": "Pt 90%"}, {"frequency_cm-1": 60, "symmetry": "Bg", "allowed_in": "Raman", "gruneisen_parameter": 0.3, "slope_cm-1_per_GPa": 0.6, "kinetic_energy_and_motion": "Pt 93%"}, {"frequency_cm-1": 62, "symmetry": "Ag", "allowed_in": "Raman", "gruneisen_parameter": 2.3, "slope_cm-1_per_GPa": 3.7, "kinetic_energy_and_motion": "Pt 94%"}, {"frequency_cm-1": 67, "symmetry": "Ag", "allowed_in": "Raman", "gruneisen_parameter": 0.9, "slope_cm-1_per_GPa": 1.6, "kinetic_energy_and_motion": "Pt 78%, Ca 22%"}, {"frequency_cm-1": 72, "symmetry": "Bu", "allowed_in": "infrared", "gruneisen_parameter": 0.6, "slope_cm-1_per_GPa": 1.1, "kinetic_energy_and_motion": "Pt 97%"}, {"frequency_cm-1": 74, "symmetry": "Ag", "allowed_in": "Raman", "gruneisen_parameter": 0.8, "slope_cm-1_per_GPa": 1.6, "kinetic_energy_and_motion": "Pt 95%"}, {"frequency_cm-1": 78, "symmetry": "Bu", "allowed_in": "infrared", "gruneisen_parameter": 2.5, "slope_cm-1_per_GPa": 5.1, "kinetic_energy_and_motion": "Ca 72%, Pt 28%"}, {"frequency_cm-1": 78, "symmetry": "Au", "allowed_in": "infrared", "gruneisen_parameter": 1.1, "slope_cm-1_per_GPa": 2.4, "kinetic_energy_and_motion": "Pt 75%, Ca 25%"}, {"frequency_cm-1": 80, "symmetry": "Bg", "allowed_in": "Raman", "gruneisen_parameter": 0.6, "slope_cm-1_per_GPa": 1.4, "kinetic_energy_and_motion": "Pt 80%, Ca 20%"}, {"frequency_cm-1": 89, "symmetry": "Ag", "allowed_in": "Raman", "gruneisen_parameter": 0.2, "slope_cm-1_per_GPa": 0.6, "kinetic_energy_and_motion": "Ca 81%, Pt 19%"}, {"frequency_cm-1": 101, "symmetry": "Bg", "allowed_in": "Raman", "gruneisen_parameter": 0.5, "slope_cm-1_per_GPa": 1.4, "kinetic_energy_and_motion": "Ca 79%, Pt 21%"}, {"frequency_cm-1": 105, "symmetry": "Au", "allowed_in": "infrared", "gruneisen_parameter": 0.8, "slope_cm-1_per_GPa": 2.2, "kinetic_energy_and_motion": "Ca 66%, Pt 34%"}, {"frequency_cm-1": 110, "symmetry": "Bu", "allowed_in": "infrared", "gruneisen_parameter": 1.5, "slope_cm-1_per_GPa": 4.3, "kinetic_energy_and_motion": "Ca 95%"}, {"frequency_cm-1": 111, "symmetry": "Au", "allowed_in": "infrared", "gruneisen_parameter": 1.0, "slope_cm-1_per_GPa": 2.8, "kinetic_energy_and_motion": "Ca 78%, Pt 22%"}, {"frequency_cm-1": 117, "symmetry": "Ag", "allowed_in": "Raman", "gruneisen_parameter": 1.1, "slope_cm-1_per_GPa": 3.5, "kinetic_energy_and_motion": "Ca 97%"}, {"frequency_cm-1": 119, "symmetry": "Bu", "allowed_in": "infrared", "gruneisen_parameter": 1.4, "slope_cm-1_per_GPa": 4.2, "kinetic_energy_and_motion": "Ca 86%"}, {"frequency_cm-1": 123, "symmetry": "Bg", "allowed_in": "Raman", "gruneisen_parameter": 0.9, "slope_cm-1_per_GPa": 3.0, "kinetic_energy_and_motion": "Ca 90%"}, {"frequency_cm-1": 130, "symmetry": "Bg", "allowed_in": "Raman", "gruneisen_parameter": 1.6, "slope_cm-1_per_GPa": 5.4, "kinetic_energy_and_motion": "Ca 99%"}, {"frequency_cm-1": 136, "symmetry": "Au", "allowed_in": "infrared", "gruneisen_parameter": 0.9, "slope_cm-1_per_GPa": 3.2, "kinetic_energy_and_motion": "Ca 94%"}, {"frequency_cm-1": 137, "symmetry": "Bu", "allowed_in": "infrared", "gruneisen_parameter": 2.3, "slope_cm-1_per_GPa": 8.4, "kinetic_energy_and_motion": "Ca 86%"}, {"frequency_cm-1": 148, "symmetry": "Ag", "allowed_in": "Raman", "gruneisen_parameter": 0.9, "slope_cm-1_per_GPa": 3.4, "kinetic_energy_and_motion": "Ca 99%"}, {"frequency_cm-1": 156, "symmetry": "Au", "allowed_in": "infrared", "gruneisen_parameter": 1.2, "slope_cm-1_per_GPa": 5.2, "kinetic_energy_and_motion": "Ca 100%"}, {"frequency_cm-1": 157, "symmetry": "Ag", "allowed_in": "Raman", "gruneisen_parameter": 1.0, "slope_cm-1_per_GPa": 4.0, "kinetic_energy_and_motion": "Ca 97%"}, {"frequency_cm-1": 159, "symmetry": "Bu", "allowed_in": "infrared", "gruneisen_parameter": 1.5, "slope_cm-1_per_GPa": 6.2, "kinetic_energy_and_motion": "Ca 98%"}, {"frequency_cm-1": 159, "symmetry": "Bg", "allowed_in": "Raman", "gruneisen_parameter": 1.2, "slope_cm-1_per_GPa": 5.0, "kinetic_energy_and_motion": "Ca 99%"}, {"frequency_cm-1": 166, "symmetry": "Bu", "allowed_in": "infrared", "gruneisen_parameter": 1.4, "slope_cm-1_per_GPa": 6.0, "kinetic_energy_and_motion": "Ca 97%"}, {"frequency_cm-1": 169, "symmetry": "Ag", "allowed_in": "Raman", "gruneisen_parameter": 1.1, "slope_cm-1_per_GPa": 5.0, "kinetic_energy_and_motion": "Ca 99%"}, {"frequency_cm-1": 177, "symmetry": "Au", "allowed_in": "infrared", "gruneisen_parameter": 1.02, "slope_cm-1_per_GPa": 4.8, "kinetic_energy_and_motion": "Ca 95%"}, {"frequency_cm-1": 177, "symmetry": "Bg", "allowed_in": "Raman", "gruneisen_parameter": 1.68, "slope_cm-1_per_GPa": 7.8, "kinetic_energy_and_motion": "Ca 99%"}, {"frequency_cm-1": 183, "symmetry": "Ag", "allowed_in": "Raman", "gruneisen_parameter": 1.09, "slope_cm-1_per_GPa": 5.3, "kinetic_energy_and_motion": "Ca 97%"}, {"frequency_cm-1": 184, "symmetry": "Au", "allowed_in": "infrared", "gruneisen_parameter": 1.37, "slope_cm-1_per_GPa": 6.7, "kinetic_energy_and_motion": "Ca 99%"}, {"frequency_cm-1": 189, "symmetry": "Bu", "allowed_in": "infrared", "gruneisen_parameter": 1.27, "slope_cm-1_per_GPa": 6.3, "kinetic_energy_and_motion": "Ca 96%"}, {"frequency_cm-1": 192, "symmetry": "Bg", "allowed_in": "Raman", "gruneisen_parameter": 0.99, "slope_cm-1_per_GPa": 5.0, "kinetic_energy_and_motion": "Ca 99%"}, {"frequency_cm-1": 200, "symmetry": "Bg", "allowed_in": "Raman", "gruneisen_parameter": 1.23, "slope_cm-1_per_GPa": 6.5, "kinetic_energy_and_motion": "Ca 98%"}, {"frequency_cm-1": 210, "symmetry": "Ag", "allowed_in": "Raman", "gruneisen_parameter": 1.3, "slope_cm-1_per_GPa": 7.2, "kinetic_energy_and_motion": "Ca 97%"}, {"frequency_cm-1": 213, "symmetry": "Bu", "allowed_in": "infrared", "gruneisen_parameter": 1.26, "slope_cm-1_per_GPa": 7.1, "kinetic_energy_and_motion": "Ca 100%"}, {"frequency_cm-1": 220, "symmetry": "Au", "allowed_in": "infrared", "gruneisen_parameter": 0.96, "slope_cm-1_per_GPa": 5.6, "kinetic_energy_and_motion": "Ca 100%"}, {"frequency_cm-1": 229, "symmetry": "Bg", "allowed_in": "Raman", "gruneisen_parameter": 1.24, "slope_cm-1_per_GPa": 7.5, "kinetic_energy_and_motion": "Ca 99%"}], "bulk_modulus_GPa": 38, "percent_change_of_axes_for_1_percent_of_volume": {"a": 0.42, "b": 0.4, "c": 0.18}}, "ground_state": {"method": "r²SCAN", "program": "dft", "energy_above_hull_meV_per_atom": 0, "magnetic_order": "none"}, "notes_on_the_results": {"notes": ["If it's really a metal, free electrons largely hide the infrared lines.", "A separate calculation of its harmonic spectrum, by frozen waves, found no imaginary mode at its own wavevectors."]}, "run_times": {"this_property": ["r²SCAN relaxation in a fixed cell, 7 runs (14 atoms, 240 k-points): from 13 s (2 steps) to 69 s (3 steps) on 16 vCPUs, summing to 4.6 min.", "r²SCAN DFPT Γ-point phonons with their ground state, 3 runs (14 atoms, 240 k-points): 23 to 82 min each on 16 vCPUs, summing to 2.7 h.", "Together these used 45 vCPU-hours."]}}